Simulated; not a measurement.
{"formula": "Lu2Ti4O11", "space_group": "C2/c", "property": "point defect", "of": {"defect": "O vacancy", "site": ["O", "8f", 0.1275, 0.2024, 0.9545]}, "method": {"name": "HSE06 supercell at one k-point, with the atoms held where r²SCAN left them after a search in PBEsol, and corrected for its size", "program": "VASP 6.6.1, with our DFT code for the band gap and the permittivities, and pydefect 0.10.1 for the correction", "known_error": "Seven anion vacancies' levels were 0.5 eV from measured ones on average."}, "notes": ["The remaining notes are on the crystal's structure and ground state.", "In a wide-gap oxide of Ti, V, Nb, Ta, Mo or W, the gap in r²SCAN is typically 0 to 15% below the measured edge of absorption, by our tests."], "caution": "Some of these results are doubtful; see the notes after them.", "structure": {"cell": {"a": 13.235, "b": 4.991, "c": 12.79, "beta": 111.08}, "sites": [["Lu", "8f", 0.1883, -0.0021, 0.1156], ["Ti", "8f", 0.0319, 0.4815, 0.4031], ["Ti", "8f", 0.1118, 0.0161, 0.8236], ["O", "4e", 0, 0.6819, 0.25], ["O", "8f", 0.0427, 0.1607, 0.1681], ["O", "8f", 0.0763, 0.3504, 0.5551], ["O", "8f", 0.1275, 0.2024, 0.9545], ["O", "8f", 0.1641, 0.3103, 0.39], ["O", "8f", 0.2202, 0.1539, 0.7885]], "relaxed_in": "r²SCAN", "starting_structure": "a guess, made by putting other elements into another crystal's structure, and relaxing or resizing it with learned potentials"}, "values": {"host_band_gap_eV": 4.81, "stable_charges": [2, 1, 0], "further_charges_may_be_stable": true, "transition_levels": [{"charges": "+2/+1", "above_valence_band_eV": 3.76, "below_conduction_band_eV": 1.05}, {"charges": "+1/0", "above_valence_band_eV": 3.96, "below_conduction_band_eV": 0.85}]}, "ground_state": {"method": "r²SCAN", "program": "our DFT code", "energy_above_hull_meV_per_atom": 5, "magnetic_order": "none"}, "notes_on_the_results": {"notes": ["Charges from +2 to 0 were calculated, in a supercell of 102 atoms whose images lie 10.0 Å apart. There, at one mean-value k-point, away from Γ, VASP relaxed eight defect structures with PBEsol, and then, with r²SCAN, the best at each charge that the defect held. A relaxation stops, often at its first step in the second functional, once it is predicted to gain under 4 meV more in the first or 8 meV in the second, and that gain is counted. One that runs out of steps may have up to 50 meV left. The size correction (after Kumagai and Oba) uses a static permittivity of 18 to 47 by axis. Of three sites it is on the one that is lowest at a charge of +2, by 0.13 and 0.17 eV in PBEsol. Its other charges were started only there, and on another site its levels may differ. Of the six sites that O has, only three were calculated.", "VASP then ran HSE06 on three of the defect's structures and on the perfect cell, with the atoms held. Those are the states that were stable in r²SCAN or might become so, and the hybrid hasn't tested any other charge. The valence-band top is the perfect cell's highest level, moved by r²SCAN's step from its k-point to the true top, and the gap of 4.8 eV is HSE06's by our DFT code.", "As the Fermi level rises through the gap, the defect's charge goes from +2 to +1, then 0. (+2/+1) lies 3.76 eV above the valence-band top and 1.05 eV below the conduction-band bottom. (+1/0) lies 3.96 eV above the valence-band top and 0.85 eV below the conduction-band bottom. No negative state was found to be stable in the gap.", "Counting from the valence-band top, the study from r²SCAN's energies, in the same gap, has (+2/+1) at 3.60 eV; (+1/0) at 3.85 eV.", "At a charge of +2, its 2 nearest Ti (at first 1.86 to 1.98 Å away) move about 0.25 Å outwards, and its nearest Lu (at first 2.18 Å away) moves about 0.2 Å outwards. At a charge of +1, with one unpaired electron and 76% of the atoms' spin on two Ti, its 2 nearest Ti (at first 1.86 to 1.98 Å away) move about 0.1 Å outwards, and its nearest Lu (at first 2.18 Å away) moves about 0.05 Å outwards. At a charge of 0, its 2 nearest Ti (at first 1.86 to 1.98 Å away) move by under 0.05 Å on average, and its nearest Lu (at first 2.18 Å away) moves by under 0.05 Å on average.", "No run was made at a negative charge, since the search stops where PBEsol shows no level of the defect's own for more electrons, so such a state isn't ruled out.", "The charge +1 is stable by only 0.10 eV, which is within this method's error, so it may not be stable at all. In such a compound of Ti, HSE06's gap may be too wide as well as too narrow, and the levels' depths err with it."]}, "run_times": {"this_property": ["Our DFT code, r²SCAN single point (34 atoms, 30 k-points): 36 s on 4 vCPUs (Intel Xeon).", "Our DFT code, HSE06 single point with band energies (34 atoms, 25 k-points, bands at 5 k-points): 3.6 min on 16 vCPUs (AMD EPYC).", "Our DFT code, r²SCAN single point with band energies (34 atoms, 54 k-points, bands at 4 k-points): 7 s on 16 vCPUs (AMD EPYC).", "Our DFT code, r²SCAN DFPT Γ-point phonons, permittivity and Born charges with their ground state (34 atoms, 30 k-points, further k-points of its own for the field's response): 2.1 min on 16 vCPUs (AMD EPYC).", "pydefect, finite-size charge corrections, 10 runs: 2 to 3 s each on 4 vCPUs, summing to 22 s.", "Its runs, timed or not, include those on the perfect crystal, and the semilocal search for the defect's structures."]}}